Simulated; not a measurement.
{"series": "Ions by the loss of NMe2 from Zr(NMe2)3X, in the gas", "what_changes": "the ligand X", "about": "These values are gathered from the members' own records, and the series may have further members that aren't given here. A pair of members is compared in the methods that have both. The methods disagree on it if two put it in opposite orders, each by more than any stated margin, and it's otherwise too close to tell if one is within that margin. Signs are counted likewise. A percentage is null where the mean size is within the margin. Agreement between methods doesn't show that they're right.", "quantities": [{"quantity": "the threshold at 0 K of dissociative attachment, with the electron on what is lost, in eV", "methods_and_checks": ["A threshold is the least energy that an electron has to bring for the parts at rest, with no barrier or resonance calculated, and a negative one means that the step gives out energy. Single points in PySCF, in a triple-zeta basis with diffuse functions (quadruple zeta for CCSD(T)), on ωB97X-D3(BJ) structures, with a shared spin–orbit shift and, unless the value is vertical, zero-point energy. A member may never have been made. Each ion has the lowest form that any start reached. Other isomers weren't searched for, and may lie lower. Thresholds of attachment aren't checked against measurements."], "members": [{"member": "e⁻ + ZrCp(NMe2)3 → ZrCp(NMe2)2 + NMe2⁻ (X = Cp)", "ωB97M-V": 3.07, "PBE0-D3(BJ)": 3.01, "r²SCAN-D4": 2.93, "B2GP-PLYP-D3(BJ)": 3.21}, {"member": "e⁻ + Zr(vinyl)(NMe2)3 → Zr(vinyl)(NMe2)2 + NMe2⁻ (X = vinyl, vinyl)", "note": "Zr(vinyl)(NMe2)2 has 1 further Zr–C contact at a bonding distance (2.59 Å) and 1 further Zr–H contact at a bonding distance (2.34 Å).", "ωB97M-V": 3.32, "PBE0-D3(BJ)": 3.24, "r²SCAN-D4": 3.1, "B2GP-PLYP-D3(BJ)": 3.44}, {"member": "e⁻ + Zr(SiH3)(NMe2)3 → Zr(SiH3)(NMe2)2 + NMe2⁻ (X = SiH3, silyl)", "ωB97M-V": 3.58, "PBE0-D3(BJ)": 3.48, "r²SCAN-D4": 3.38, "B2GP-PLYP-D3(BJ)": 3.7}, {"member": "e⁻ + Zr(GeH3)(NMe2)3 → Zr(GeH3)(NMe2)2 + NMe2⁻ (X = GeH3, germyl)", "ωB97M-V": 3.57, "PBE0-D3(BJ)": 3.48, "r²SCAN-D4": 3.38, "B2GP-PLYP-D3(BJ)": 3.71}, {"member": "e⁻ + Zr(NCO)(NMe2)3 → Zr(NCO)(NMe2)2 + NMe2⁻ (X = NCO, isocyanato)", "ωB97M-V": 3.39, "PBE0-D3(BJ)": 3.31, "r²SCAN-D4": 3.22, "B2GP-PLYP-D3(BJ)": 3.51}, {"member": "e⁻ + Zr(NHMe)(NMe2)3 → Zr(NHMe)(NMe2)2 + NMe2⁻ (X = NHMe, methylamido)", "ωB97M-V": 3.29, "PBE0-D3(BJ)": 3.2, "r²SCAN-D4": 3.07, "B2GP-PLYP-D3(BJ)": 3.37}, {"member": "e⁻ + Zr(NMe2)4 → Zr(NMe2)3 + NMe2⁻ (X = NMe2, dimethylamido)", "ωB97M-V": 3.32, "PBE0-D3(BJ)": 3.24, "r²SCAN-D4": 3.11, "B2GP-PLYP-D3(BJ)": 3.41}, {"member": "e⁻ + Zr(NMe2)3(OSiH3) → Zr(NMe2)2(OSiH3) + NMe2⁻ (X = OSiH3, siloxo)", "ωB97M-V": 3.33, "PBE0-D3(BJ)": 3.24, "r²SCAN-D4": 3.14, "B2GP-PLYP-D3(BJ)": 3.42}, {"member": "e⁻ + Zr(NMe2)3(SMe) → Zr(NMe2)2(SMe) + NMe2⁻ (X = SMe, methanethiolato)", "ωB97M-V": 3.39, "PBE0-D3(BJ)": 3.32, "r²SCAN-D4": 3.2, "B2GP-PLYP-D3(BJ)": 3.51}, {"member": "e⁻ + Zr(NMe2)3(O2CH) → Zr(NMe2)2(O2CH) + NMe2⁻ (X = O2CH, formato)", "ωB97M-V": 3.31, "PBE0-D3(BJ)": 3.23, "r²SCAN-D4": 3.17, "B2GP-PLYP-D3(BJ)": 3.47}], "agreement": {"margin": 0.05, "all methods": {"on_each_member's_sign": {"agree": 10, "disagree": 0}, "on_each_pair's_order": {"agree": 31, "disagree": 0, "too_close_to_tell": 14}}, "PBE0-D3(BJ) against ωB97M-V": {"on_each_member's_sign": {"agree": 10, "disagree": 0}, "on_each_pair's_order": {"agree": 33, "disagree": 0, "too_close_to_tell": 12}, "mean_difference": -0.082, "mean_absolute_difference_as_percent_of_the_mean_size": 2.4, "mean_absolute_difference_in_changes_between_members_as_percent_of_their_mean_size": 8.1}, "r²SCAN-D4 against ωB97M-V": {"on_each_member's_sign": {"agree": 10, "disagree": 0}, "on_each_pair's_order": {"agree": 31, "disagree": 0, "too_close_to_tell": 14}, "mean_difference": -0.187, "mean_absolute_difference_as_percent_of_the_mean_size": 5.6, "mean_absolute_difference_in_changes_between_members_as_percent_of_their_mean_size": 21.1}, "B2GP-PLYP-D3(BJ) against ωB97M-V": {"on_each_member's_sign": {"agree": 10, "disagree": 0}, "on_each_pair's_order": {"agree": 31, "disagree": 0, "too_close_to_tell": 14}, "mean_difference": 0.118, "mean_absolute_difference_as_percent_of_the_mean_size": 3.5, "mean_absolute_difference_in_changes_between_members_as_percent_of_their_mean_size": 18.4}}}, {"quantity": "the threshold at 0 K of dissociative ionisation, in eV", "methods_and_checks": ["A threshold is the least energy that an electron has to bring for the parts at rest, with no barrier or resonance calculated, and a negative one means that the step gives out energy. Single points in PySCF, in a triple-zeta basis with diffuse functions (quadruple zeta for CCSD(T)), on ωB97X-D3(BJ) structures, with a shared spin–orbit shift and, unless the value is vertical, zero-point energy. A member may never have been made. Each ion has the lowest form that any start reached. Other isomers weren't searched for, and may lie lower. The check that follows covers only the members that are marked as within it. On 16 measured thresholds of dissociative ionisation (of halomethanes, three hydrides and three carbonyls), ωB97M-V is off by a mean of 0.25 eV (2.1%), which passes the limit of 3% that was set beforehand, as do its trends."], "members": [{"member": "e⁻ + ZrCp(NMe2)3 → ZrCp(NMe2)2⁺ + NMe2 + 2 e⁻ (X = Cp)", "ωB97M-V": 8.8, "PBE0-D3(BJ)": 8.62, "r²SCAN-D4": 8.56, "B2GP-PLYP-D3(BJ)": 8.81}, {"member": "e⁻ + Zr(vinyl)(NMe2)3 → Zr(vinyl)(NMe2)2⁺ + NMe2 + 2 e⁻ (X = vinyl, vinyl)", "ωB97M-V": 9.12, "PBE0-D3(BJ)": 8.95, "r²SCAN-D4": 8.86, "B2GP-PLYP-D3(BJ)": 9.17}, {"member": "e⁻ + Zr(SiH3)(NMe2)3 → Zr(SiH3)(NMe2)2⁺ + NMe2 + 2 e⁻ (X = SiH3, silyl)", "ωB97M-V": 9.83, "PBE0-D3(BJ)": 9.63, "r²SCAN-D4": 9.56, "B2GP-PLYP-D3(BJ)": 9.85}, {"member": "e⁻ + Zr(NCO)(NMe2)3 → Zr(NCO)(NMe2)2⁺ + NMe2 + 2 e⁻ (X = NCO, isocyanato)", "ωB97M-V": 9.72, "PBE0-D3(BJ)": 9.55, "r²SCAN-D4": 9.48, "B2GP-PLYP-D3(BJ)": 9.77}, {"member": "e⁻ + Zr(NHMe)(NMe2)3 → Zr(NHMe)(NMe2)2⁺ + NMe2 + 2 e⁻ (X = NHMe, methylamido)", "ωB97M-V": 8.99, "PBE0-D3(BJ)": 8.82, "r²SCAN-D4": 8.7, "B2GP-PLYP-D3(BJ)": 8.99}, {"member": "e⁻ + Zr(NMe2)4 → Zr(NMe2)3⁺ + NMe2 + 2 e⁻ (X = NMe2, dimethylamido)", "ωB97M-V": 8.96, "PBE0-D3(BJ)": 8.78, "r²SCAN-D4": 8.66, "B2GP-PLYP-D3(BJ)": 8.94}, {"member": "e⁻ + Zr(NMe2)3(OSiH3) → Zr(NMe2)2(OSiH3)⁺ + NMe2 + 2 e⁻ (X = OSiH3, siloxo)", "ωB97M-V": 9.38, "PBE0-D3(BJ)": 9.22, "r²SCAN-D4": 9.14, "B2GP-PLYP-D3(BJ)": 9.4}, {"member": "e⁻ + Zr(NMe2)3(SMe) → Zr(NMe2)2(SMe)⁺ + NMe2 + 2 e⁻ (X = SMe, methanethiolato)", "ωB97M-V": 9.4, "PBE0-D3(BJ)": 9.22, "r²SCAN-D4": 9.1, "B2GP-PLYP-D3(BJ)": 9.4}, {"member": "e⁻ + Zr(NMe2)3(O2CH) → Zr(NMe2)2(O2CH)⁺ + NMe2 + 2 e⁻ (X = O2CH, formato)", "ωB97M-V": 8.97, "PBE0-D3(BJ)": 8.8, "r²SCAN-D4": 8.75, "B2GP-PLYP-D3(BJ)": 9.03}], "agreement": {"margin": 0.05, "all methods": {"on_each_member's_sign": {"agree": 9, "disagree": 0}, "on_each_pair's_order": {"agree": 32, "disagree": 0, "too_close_to_tell": 4}}, "PBE0-D3(BJ) against ωB97M-V": {"on_each_member's_sign": {"agree": 9, "disagree": 0}, "on_each_pair's_order": {"agree": 32, "disagree": 0, "too_close_to_tell": 4}, "mean_difference": -0.176, "mean_absolute_difference_as_percent_of_the_mean_size": 1.9, "mean_absolute_difference_in_changes_between_members_as_percent_of_their_mean_size": 2.9}, "r²SCAN-D4 against ωB97M-V": {"on_each_member's_sign": {"agree": 9, "disagree": 0}, "on_each_pair's_order": {"agree": 32, "disagree": 0, "too_close_to_tell": 4}, "mean_difference": -0.262, "mean_absolute_difference_as_percent_of_the_mean_size": 2.8, "mean_absolute_difference_in_changes_between_members_as_percent_of_their_mean_size": 8.2}, "B2GP-PLYP-D3(BJ) against ωB97M-V": {"on_each_member's_sign": {"agree": 9, "disagree": 0}, "on_each_pair's_order": {"agree": 32, "disagree": 0, "too_close_to_tell": 4}, "mean_difference": 0.0211, "mean_absolute_difference_as_percent_of_the_mean_size": 0.3, "mean_absolute_difference_in_changes_between_members_as_percent_of_their_mean_size": 7.6}}}, {"quantity": "the threshold at 0 K of dissociative attachment, with the electron on what remains, in eV", "methods_and_checks": ["A threshold is the least energy that an electron has to bring for the parts at rest, with no barrier or resonance calculated, and a negative one means that the step gives out energy. Single points in PySCF, in a triple-zeta basis with diffuse functions (quadruple zeta for CCSD(T)), on ωB97X-D3(BJ) structures, with a shared spin–orbit shift and, unless the value is vertical, zero-point energy. A member may never have been made. Each ion has the lowest form that any start reached. Other isomers weren't searched for, and may lie lower. Thresholds of attachment aren't checked against measurements."], "members": [{"member": "e⁻ + ZrCp(NMe2)3 → ZrCp(NMe2)2⁻ + NMe2 (X = Cp)", "note": "The triplet of ZrCp(NMe2)2⁻ lies too close to its singlet to be sure of its spin.", "ωB97M-V": 3.55, "PBE0-D3(BJ)": 3.41, "r²SCAN-D4": 3.29, "B2GP-PLYP-D3(BJ)": 3.56}, {"member": "e⁻ + Zr(vinyl)(NMe2)3 → Zr(vinyl)(NMe2)2⁻ + NMe2 (X = vinyl, vinyl)", "ωB97M-V": 3.69, "PBE0-D3(BJ)": 3.55, "r²SCAN-D4": 3.4, "B2GP-PLYP-D3(BJ)": 3.7}, {"member": "e⁻ + Zr(SiH3)(NMe2)3 → Zr(SiH3)(NMe2)2⁻ + NMe2 (X = SiH3, silyl)", "ωB97M-V": 3.47, "PBE0-D3(BJ)": 3.27, "r²SCAN-D4": 3.15, "B2GP-PLYP-D3(BJ)": 3.7}, {"member": "e⁻ + Zr(NCO)(NMe2)3 → Zr(NCO)(NMe2)2⁻ + NMe2 (X = NCO, isocyanato)", "ωB97M-V": 3.38, "PBE0-D3(BJ)": 3.35, "r²SCAN-D4": 3.29, "B2GP-PLYP-D3(BJ)": 3.47}, {"member": "e⁻ + Zr(NHMe)(NMe2)3 → Zr(NHMe)(NMe2)2⁻ (rearranged) + NMe2 (X = NHMe, methylamido)", "note": "Zr(NHMe)(NMe2)2⁻ has 1 new Zr–H contact at a bonding distance (2.36 Å). So this value isn't comparable with an intact ion's.", "ωB97M-V": 3.66, "PBE0-D3(BJ)": 3.55, "r²SCAN-D4": 3.44, "B2GP-PLYP-D3(BJ)": 3.67}, {"member": "e⁻ + Zr(NMe2)4 → Zr(NMe2)3⁻ + NMe2 (X = NMe2, dimethylamido)", "ωB97M-V": 3.71, "PBE0-D3(BJ)": 3.56, "r²SCAN-D4": 3.45, "B2GP-PLYP-D3(BJ)": 3.67}, {"member": "e⁻ + Zr(NMe2)3(OSiH3) → Zr(NMe2)2(OSiH3)⁻ + NMe2 (X = OSiH3, siloxo)", "ωB97M-V": 3.48, "PBE0-D3(BJ)": 3.38, "r²SCAN-D4": 3.29, "B2GP-PLYP-D3(BJ)": 3.51}, {"member": "e⁻ + Zr(NMe2)3(SMe) → Zr(NMe2)2(SMe)⁻ + NMe2 (X = SMe, methanethiolato)", "note": "The methods disagree on the spin of Zr(NMe2)2(SMe)⁻: the triplet is lower in PBE0-D3(BJ) and r²SCAN-D4, by up to 0.11 eV. The relaxed Zr(NMe2)2(SMe)⁻ is taken as the singlet in every method.", "ωB97M-V": 3.6, "PBE0-D3(BJ)": 3.55, "r²SCAN-D4": 3.45, "B2GP-PLYP-D3(BJ)": 3.67}, {"member": "e⁻ + Zr(NMe2)3(O2CH) → Zr(NMe2)2(O2CH)⁻ + NMe2 (X = O2CH, formato)", "ωB97M-V": 3.54, "PBE0-D3(BJ)": 3.51, "r²SCAN-D4": 3.42, "B2GP-PLYP-D3(BJ)": 3.63}], "agreement": {"margin": 0.05, "all methods": {"on_each_member's_sign": {"agree": 9, "disagree": 0}, "on_each_pair's_order": {"agree": 13, "disagree": 4, "too_close_to_tell": 19}}, "PBE0-D3(BJ) against ωB97M-V": {"on_each_member's_sign": {"agree": 9, "disagree": 0}, "on_each_pair's_order": {"agree": 20, "disagree": 1, "too_close_to_tell": 15}, "mean_difference": -0.106, "mean_absolute_difference_as_percent_of_the_mean_size": 3.0, "mean_absolute_difference_in_changes_between_members_as_percent_of_their_mean_size": 52.5}, "r²SCAN-D4 against ωB97M-V": {"on_each_member's_sign": {"agree": 9, "disagree": 0}, "on_each_pair's_order": {"agree": 19, "disagree": 1, "too_close_to_tell": 16}, "mean_difference": -0.211, "mean_absolute_difference_as_percent_of_the_mean_size": 5.9, "mean_absolute_difference_in_changes_between_members_as_percent_of_their_mean_size": 71.7}, "B2GP-PLYP-D3(BJ) against ωB97M-V": {"on_each_member's_sign": {"agree": 9, "disagree": 0}, "on_each_pair's_order": {"agree": 16, "disagree": 2, "too_close_to_tell": 18}, "mean_difference": 0.0556, "mean_absolute_difference_as_percent_of_the_mean_size": 1.8, "mean_absolute_difference_in_changes_between_members_as_percent_of_their_mean_size": 64.2}}}]}